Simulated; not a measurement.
{"formula": "Ce3CdAlS7", "space_group": "P6_3", "property": "a calculation that gave no result", "of": {"calculation": "a slab", "settings": {"faces": 3, "most_electrons": 3000, "hybrid_electrons": 1200, "states": true, "thickness": 12, "hybrid": true}, "face": "(0 0 0 1)", "cut": "1 of 2"}, "method": {"name": "a slab, for the crystal as relaxed in r²SCAN", "program": "dft"}, "notes": ["The remaining notes are on the crystal's structure and ground state.", "r²SCAN leaves the 4f electron of trivalent Ce at the Fermi level, which can make an insulator a metal. A partly filled 4f shell has several states in r²SCAN, and a calculation can end in one that is up to 0.1 eV per atom above the lowest.", "r²SCAN can choose the wrong magnetic order, or give one to a crystal that really has none."], "caution": "Some of these results are doubtful; see the notes after them.", "structure": {"cell": {"a": 10.148, "c": 6.204}, "sites": [["Ce", "6c", 0.142, 0.3783, 0], ["Cd", "2a", 0, 0, 0.2911], ["Al", "2b", "1/3", "2/3", 0.421], ["S", "2b", "1/3", "2/3", 0.782], ["S", "6c", 0.0985, 0.2502, 0.556], ["S", "6c", 0.1018, 0.5809, 0.2712]], "relaxed_in": "r²SCAN", "starting_structure": "a calculated one from the Materials Project"}, "ground_state": {"method": "r²SCAN", "program": "dft", "energy_above_hull_meV_per_atom": 20, "magnetic_order": "ferromagnetic", "kind_of_order_is_decided_in_this_method": false}, "notes_on_the_results": {"notes": ["Those differ slightly, which adds to the error of any difference between the runs, and can by itself fail a check.", "The slab of (0 0 0 1) gave no values. A run needed more time or memory than it was given.", "The remaining notes are on the crystal's structure and ground state.", "The magnetic order is undecided, since the runs disagree on how the lowest states rank.", "Beside the open 4f shell of trivalent Ce, the gap in r²SCAN usually opens at the 4f levels, and one of this size was typically a third of HSE06's in our tests."]}, "run_times": {"this_calculation": ["The learned potential PET-OMat, first guess at the structure, which DFT may not use (24 atoms): 9 s on 4 vCPUs (AMD EPYC).", "The learned potential PET-OMat, screening and relaxations of candidate slabs, 4 runs: from 2.1 min (at most 96 atoms, 1 face) to 7.2 min (at most 96 atoms, 12 faces) on 16 vCPUs, summing to 15 min.", "r²SCAN single point, 5 runs (spin-polarised): from 3.4 min (24 atoms, 60 k-points) to 33 min (120 atoms, 6 k-points, cell with vacuum) on 16 vCPUs, summing to 77 min.", "r²SCAN single point, 5 runs (spin-polarised, cell with vacuum): from 23 min (72 atoms, 54 k-points) to 1.8 h (120 atoms, 24 k-points) on 32 vCPUs (Intel Xeon), summing to 4.6 h.", "r²SCAN single point (24 atoms, 456 k-points, spin-polarised): 45 s on one H100 GPU.", "r²SCAN relaxation in a fixed cell, 2 runs (72 atoms, spin-polarised, cell with vacuum): 22 min (12 k-points, 6 steps) and 76 min (6 k-points, 28 steps) on 16 vCPUs (Intel Xeon).", "r²SCAN relaxation in a fixed cell (120 atoms, 12 k-points, spin-polarised, cell with vacuum, 7 steps): 47 min on 32 vCPUs (Intel Xeon).", "r²SCAN single point with band energies (120 atoms, 24 k-points, bands at 14 k-points, spin-polarised, cell with vacuum): 86 min on 32 vCPUs (Intel Xeon).", "HSE06 single point with band energies (24 atoms, 16 k-points, bands at 4 k-points, spin-polarised): 38 min on 16 vCPUs (AMD EPYC).", "r²SCAN single point with band energies (24 atoms, 16 k-points, bands at 1 k-point, spin-polarised): 14 min on 4 vCPUs (AMD EPYC).", "r²SCAN single point with band energies (24 atoms, 45 k-points, bands at 1 k-point, spin-polarised): 14 min on 16 vCPUs (Intel Xeon).", "HSE06 single point, with its SCF unconverged, 2 runs (72 atoms, 4 k-points, spin-polarised, cell with vacuum): 95 min to 2.3 h each on 32 vCPUs (Intel Xeon).", "r²SCAN single point, with its SCF unconverged (24 atoms, 60 k-points, spin-polarised): 18 min on 4 vCPUs (AMD EPYC 9R45).", "r²SCAN single point, with its SCF unconverged, 5 runs (spin-polarised): from 31 min (72 atoms, 9 k-points, cell with vacuum) to 2.5 h (72 atoms, 36 k-points, cell with vacuum) on 16 vCPUs, summing to 5.3 h.", "r²SCAN single point, 3 runs (spin-polarised): from 11 min (24 atoms, 54 k-points) to 91 min (48 atoms, 15 k-points, cell with vacuum) on 16 vCPUs, summing to 2.1 h.", "r²SCAN single point, 2 runs (spin-polarised): 2.1 h (24 atoms, 432 k-points) and 3.5 h (72 atoms, 9 k-points, cell with vacuum) on 32 vCPUs (Intel Xeon).", "r²SCAN relaxation in a fixed cell, with its SCF unconverged (48 atoms, 12 k-points, spin-polarised, cell with vacuum): 24 min on 16 vCPUs (Intel Xeon).", "r²SCAN relaxation in a fixed cell (48 atoms, 12 k-points, spin-polarised, cell with vacuum, 8 steps): 2.2 h on 32 vCPUs (Intel Xeon).", "r²SCAN single point, unfinished (72 atoms, 9 k-points, spin-polarised, cell with vacuum): 5.0 h on 32 vCPUs (Intel Xeon).", "r²SCAN single point, out of memory (72 atoms, 36 k-points, spin-polarised, cell with vacuum): 3 s on 32 vCPUs (Intel Xeon).", "r²SCAN single point with band energies, with its SCF unconverged (24 atoms, 45 k-points, bands at 1 k-point, spin-polarised): 10 min on 16 vCPUs (Intel Xeon).", "Together these used 948 vCPU-hours and 45 s of an H100."]}}